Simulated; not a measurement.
{"formula": "TiNbCP", "space_group": "P-3m1", "property": "orbital make-up of the electronic states", "method": {"name": "r²SCAN, with Löwdin's projections of the states", "program": "our DFT code", "known_error": "In our tests on 61 crystals, our DFT code and VASP agreed within 0.05 eV on a centre and 1 point on a share nine times in ten, but another choice of orbitals often changes a share by 10 to 60% of itself, and typically moves a centre by 0.1 eV, or by 0.3 for an early metal's d and 0.7 for a metal's p."}, "notes": ["Our DFT code projects the states on free atoms' orbitals, made orthogonal by Löwdin's method, and our own script averages over energy, so counts and shares are approximate.", "A shell's centre is the mean energy of the middle 80% of its filled states, over all its element's atoms, and its marks are the means around their 10% and 90% points. Its count includes its share of the bonds, so a formally empty shell has one too.", "Energies are from the Fermi level, and states are counted down to −17 eV. A shell may have gaps between its marks, so its centre is a mean and needn't be a level. Weight in a distant band can pull a mark far out, and the centre too.", "Densities of states are of both spins, and are converged to about 5%, except beside narrow peaks and in dips. Those at the Fermi level are averaged over about 0.1 eV, so beside a steep edge they take in its tail.", "The rest of the states lies in shells that aren't named, such as most elements' outer s, or in no orbital, as between the atoms. Most metals' empty p shells aren't projected on, so their neighbours' counts and shares take in part of that weight."], "values": {"filled_shells": {"Ti 3d": {"electrons_per_atom": 2.8, "centre_eV": -2.81, "lower_mark_eV": null, "upper_mark_eV": -0.6}, "Nb 4d": {"electrons_per_atom": 4.1, "centre_eV": null, "lower_mark_eV": null, "upper_mark_eV": -1.0}, "C 2p": {"electrons_per_atom": 3.3, "centre_eV": -4.0, "lower_mark_eV": -5.9, "upper_mark_eV": -2.4}, "P 3p": {"electrons_per_atom": 3.7, "centre_eV": -3.82, "lower_mark_eV": -6.0, "upper_mark_eV": -1.5}}, "states_at_the_fermi_level_per_eV_per_atom": 0.21, "mean_states_per_eV_per_atom_in_ranges_from_the_fermi_level": {"−1.5 to 0 eV": 0.37, "−0.3 to 0 eV": 0.16, "0 to 0.3 eV": 0.3, "0 to 1.5 eV": 0.44}, "shares_at_the_fermi_level_percent": {"Ti 3d": 52, "Nb 4d": 32, "P 3p": 8, "C 2p": 4, "the rest": 4}, "states_at_the_fermi_level_per_eV_per_atom_of_its_element": {"Ti 3d": 0.44, "Nb 4d": 0.27, "C 2p": 0.035, "P 3p": 0.068}}, "structure": {"cell": {"a": 3.251, "c": 11.479}, "sites": [["Ti", "2d", "1/3", "2/3", 0.0992], ["Nb", "2d", "1/3", "2/3", 0.3977], ["C", "1a", 0, 0, 0], ["C", "1b", 0, 0, 0.5], ["P", "2d", "1/3", "2/3", 0.7546]], "relaxed_in": "r²SCAN", "starting_structure": "a calculated one from the Open Quantum Materials Database"}, "ground_state": {"method": "r²SCAN", "program": "our DFT code", "energy_above_hull_meV_per_atom": 13, "magnetic_order": "none"}, "notes_on_the_results": {"notes": ["Part of Nb 4d lies far down, among the s bands, which pull its lower mark down to −9.3 eV, and can pull its centre too, which comes out at −3.94 eV, so neither is given as a value.", "Part of Ti 3d lies far down, among the s bands, which pull its lower mark down to −7.5 eV, so that isn't given as a value.", "Within 1.5 eV of the Fermi level the density of states, per eV and atom and averaged over about 0.1 eV, is highest (0.75) at the upper end of that range. Within 1.5 eV of the Fermi level it is lowest (0.15) at −0.15 eV."]}, "run_times": {"this_property": ["Our DFT code, r²SCAN single point with density of states (8 atoms, 507 k-points, 3,174-point k-mesh for the density of states): 13 s on 16 vCPUs (Intel Xeon)."]}}